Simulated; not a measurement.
{"material": "amorphous C₇₂B₂₈ at 2.901 g/cm³", "nominal_atomic_percent": {"B": 28.0, "C": 72.0}, "how_its_cells_were_made": "Learned potentials (NEPs) cooled 6 melts of about 100 atoms (starting temperature 4200 to 4800 K) at 9.2 to 39 K/ps, at the stated density. Of several coolings of each, the amorphous one of lowest energy was annealed by the learned potential PET-MAD. The amorphous ones were 6 from NEP89. VASP, in r²SCAN+rVV10 without spin, then relaxed each glass's atoms at 0 K. Springs hindered gas molecules from forming while it was hot. The density is an input. So fast a quench leaves far more dangling bonds than a real film has, and the composition may really crystallise or unmix.", "cells": 6, "density": {"method": "It's an input.", "g_per_cm3": 2.9}, "pressure": {"method": "The static pressure at that density, in r²SCAN+rVV10 by our DFT code.", "known_error": "It was within 1.5 GPa of VASP's in 19 films. It depends on the quench, and isn't a prediction of a deposited film's stress.", "gpa": 9.5}, "thermal_conductivity": {"method": "Calculated by the harmonic theory of Allen and Feldman, in r²SCAN+rVV10 without spin, by our plane-wave PAW DFT code. That relaxed each cell's atoms again at its volume, to 0.003 eV/Å, and found its force constants by perturbation theory, at 500 eV and the k-point (¼, ¼, ¼). They were interpolated to 4×4×4 wavevectors, with the long-ranged forces of the Born charges. Those forces are left out in cells 1 and 6, where the filled and empty levels at that k-point, which may be a defect's, lie within 0.5 eV, and the levels there are smeared by 0.05 eV. A mode's diffusivity sums its couplings to the others by the heat flux, and we gave that sum's delta function a Gaussian's standard deviation of 2.6 to 2.8 meV, which is four spacings of the lower half of the modes. The modes have Bose–Einstein statistics, and the structure is frozen at every temperature. Anharmonicity, the long free paths of sound waves, any electrons' heat and a film's interfaces are left out.", "known_error": "It failed its check, and can read far too low. For 17 films of silicon nitride, silicon and carbon at room temperature, it gave a median 0.7 of the measured value, and 0.4 to 1.0 for eight in ten. It told them apart no better than one constant does. Hydrogenated silicon came out at a third of the measured value, and a bulk diamond-like carbon at under a tenth. Three carbon films read 0.8 to 1.5 at room temperature, and 0.4 to 0.9 at 100 K.", "numerical_tests": "In tests on ten networks' cells, more k-points moved the value at 300 K by 1% or less, and the Born charges' forces by up to 3%. Twice the atoms raised silicon's by 11%. VASP's force constants, with our own sum, agreed within about 1% in one cell.", "cautions": ["Some of these results are doubtful; see the notes after them."], "at_300_k_w_per_m_k": 2.05, "its_standard_error_over_the_cells": 0.01, "by_cell_at_300_k_w_per_m_k": {"1": 2.08, "2": 2.06, "3": 2.05, "4": 2.01, "5": 2.09, "6": 2.01}, "thermal_diffusivity_at_300_k_mm2_per_s": 0.882, "by_temperature_w_per_m_k": {"100 K": 0.454, "150 K": 0.882, "200 K": 1.32, "250 K": 1.71, "300 K": 2.05, "400 K": 2.54, "500 K": 2.85, "600 K": 3.06}, "notes_on_the_results": {"cautions": ["In cells 1, 2, 3, 4 and 5, halving or doubling the Gaussian changes the value at 300 K by 10 to 13%.", "In every cell, halving or doubling the Gaussian changes the value at 100 K by 28 to 41%."]}}, "minimum_thermal_conductivity": {"method": "Cahill and Pohl's formula, for comparison, with the speeds of sound from Voigt's averages of VASP's r²SCAN+rVV10 elastic constants. For those a learned potential proposed how the ions follow a strain.", "known_error": "For 17 films, the value at 300 K was a median 0.75 of the measured one, and 0.55 to 1.5 for eight in ten. It told them apart no better than one constant does.", "longitudinal_and_transverse_speeds_km_per_s": [14.2, 8.53], "at_300_k_w_per_m_k": 1.9, "at_high_temperature_w_per_m_k": 4.9}, "thermodynamics": {"method": "Our harmonic sums over the same r²SCAN+rVV10 modes of our DFT code, at constant volume.", "known_error": "They weren't checked against measurements. They leave out anharmonicity, expansion, the glass transition and the configurational entropy.", "heat_capacity_j_per_g_k": {"100 K": 0.0907, "150 K": 0.236, "200 K": 0.418, "250 K": 0.612, "300 K": 0.8, "400 K": 1.12, "500 K": 1.37, "600 K": 1.54}, "vibrational_entropy_at_300_k_j_per_k_and_mole_of_atoms": 5.01, "zero_point_energy_mev_per_atom": 153.0}, "vibrations": {"method": "Our sums over the same harmonic r²SCAN+rVV10 modes and Allen–Feldman diffusivities of our DFT code, with the cells pooled. A participation ratio is 1 where all atoms share a mode's energy equally.", "known_error": "They weren't checked against measurements. In four cells of various glasses, VASP's wavenumbers agreed within about 5 cm⁻¹ (root mean square). So small a cell describes the lowest band poorly, and overstates a localised mode's participation ratio.", "columns": ["per cent of the modes", "their mean diffusivity in mm²/s", "per cent of the conductivity at 300 K", "their mean participation ratio at Γ", "per cent of the infrared intensity at Γ, by the Born charges of cells 2, 3, 4 and 5"], "by_wavenumber_per_cm": {"0 to 100": [0.1, 7.817, 2.0, null, 0.0], "100 to 200": [1.4, 2.974, 11.7, 0.16, 1.4], "200 to 300": [3.8, 1.461, 14.8, 0.37, 2.8], "300 to 400": [6.2, 1.025, 15.2, 0.44, 4.7], "400 to 500": [8.1, 0.894, 15.1, 0.47, 7.7], "500 to 600": [9.3, 0.846, 13.7, 0.5, 7.0], "600 to 700": [10.0, 0.774, 11.1, 0.52, 8.6], "700 to 800": [9.9, 0.679, 7.7, 0.52, 6.8], "800 to 900": [9.0, 0.534, 4.3, 0.46, 7.5], "900 to 1000": [9.3, 0.375, 2.4, 0.41, 7.6], "1000 to 1100": [9.9, 0.263, 1.3, 0.37, 8.8], "1100 to 1200": [9.1, 0.153, 0.5, 0.3, 10.0], "1200 to 1300": [6.5, 0.083, 0.2, 0.19, 11.2], "1300 to 1400": [4.1, 0.037, 0.0, 0.09, 8.5], "1400 to 1500": [2.0, 0.015, 0.0, 0.05, 4.6], "1500 to 1600": [1.1, 0.006, 0.0, 0.03, 1.8], "1600 to 1700": [0.3, 0.001, 0.0, 0.02, 0.8], "1700 to 1800": [0.1, 0.0, 0.0, 0.02, 0.0]}}, "dielectric_response": {"method": "Perturbation theory in r²SCAN+rVV10 by our DFT code, on a shifted 2×2×2 mesh, with the ions' part from the harmonic modes at Γ. One soft mode can dominate that part in a cell, so these are medians over cells 2, 3, 4 and 5.", "known_error": "These weren't checked against measurements, and defect levels in a quenched cell's gap can inflate them. In 16 cells the electronic constant was a median 7% above that of a method in VASP, and the static one 11%.", "electronic_dielectric_constant": 13.3, "static_dielectric_constant": 18.3, "mean_born_charges_e": {"B": 1.26, "C": -0.49}}, "run_times": ["r²SCAN+rVV10 relaxation, perturbation theory and Allen–Feldman sums in our DFT code, 2 runs (100 atoms): 265 to 283 s each on 16 vCPUs (AMD EPYC).", "r²SCAN+rVV10 relaxation, perturbation theory with a field and Allen–Feldman sums in our DFT code, 4 runs (100 atoms): 328 to 394 s each on 16 vCPUs (AMD EPYC)."]}